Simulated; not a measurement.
{"formula": "C12H10N4O6", "space_group": "C2/c", "property": "Bader charges", "method": {"name": "r²SCAN+rVV10, with Bader's analysis of the density", "program": "our DFT code", "known_error": "In our tests on over 100 crystals, our DFT code's and VASP's mean charges of an element differed by 0.01 e in the median, and by about 0.3 e at most, in perchlorates, where our DFT code's match a calculation with all the electrons."}, "notes": ["Sites are numbered by element in the order of the structure's list, and are given only where an element's atoms differ by 0.05 e or more.", "A Bader charge is not an oxidation state: in a salt it's usually smaller, and in an alloy it also counts how the atoms share the space.", "Our own script averages the atoms' charges, and gives any maximum of the density on a bond between two like atoms of a non-metal or metalloid to those atoms."], "caution": "The crystal's structure or ground state is in some doubt; see the notes after the results.", "structure": {"cell": {"a": 12.196, "b": 7.128, "c": 15.109, "beta": 109.29}, "sites": [["C", "8f", 0.0543, 0.0323, 0.2895], ["C", "8f", 0.1368, 0.4709, 0.468], ["C", "8f", 0.1516, 0.0364, 0.9508], ["C", "8f", 0.1605, 0.099, 0.2868], ["C", "8f", 0.2389, 0.4015, 0.6374], ["C", "8f", 0.2436, 0.4702, 0.5523], ["H", "8f", 0.0849, 0.3468, 0.4683], ["H", "8f", 0.0826, 0.4076, 0.9697], ["H", "8f", 0.1379, 0.0887, 0.0135], ["H", "8f", 0.1597, 0.3439, 0.6437], ["H", "8f", 0.1566, 0.4764, 0.4029], ["O", "8f", 0.0407, 0.1057, 0.6181], ["O", "8f", 0.087, 0.2851, 0.1556], ["O", "8f", 0.2431, 0.3404, 0.8171], ["N", "8f", 0.0533, 0.0391, 0.8738], ["N", "8f", 0.1677, 0.186, 0.2013]], "relaxed_in": "r²SCAN+rVV10", "starting_structure": "a measured one from the Crystallography Open Database"}, "values": {"mean_charges_e": {"C": 0.21, "H": 0.1, "O": -0.52, "N": -0.11}, "charges_of_unlike_sites_e": {"C1": 0.52, "C2": -0.01, "C3": 0.4, "C4": 0.26, "C5": 0.05, "C6": 0.07, "H1": 0.06, "H2": 0.06, "H3": 0.15, "H4": 0.17, "H5": 0.06, "O1": -0.6, "O2": -0.48, "O3": -0.48, "N1": -0.62, "N2": 0.4}, "mean_basin_volumes_Å3": {"C": 9.3, "H": 5.8, "O": 16.0, "N": 7.9}}, "ground_state": {"method": "r²SCAN+rVV10", "program": "our DFT code", "energy_above_hull_meV_per_atom": 538, "magnetic_order": "none"}, "notes_on_the_results": {"notes": ["The basins leave out 4% of the cell, where the density is under 0.001 electrons per bohr³.", "The remaining notes are on the crystal's structure and ground state.", "In our tests on crystals of molecules, so narrow a gap in r²SCAN+rVV10 was typically 25 to 40% narrower than HSE06's, which may itself be too narrow."]}, "run_times": {"this_property": ["Our DFT code, r²SCAN+rVV10 single point with Bader charges (64 atoms, 72 k-points): 54 s on 16 vCPUs (Intel Xeon)."]}}